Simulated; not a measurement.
{"formula": "Mg2PtAg", "space_group": "Fm-3m", "property": "relaxed structure and formation energy", "method": {"name": "r²SCAN", "program": "our DFT code", "known_error": "On alloys and other crystals with few anions or none in our tests, it missed measured formation enthalpies by 0.05 eV per atom and volumes by 1.5% on average. Its competing phases and elements may have used one too. Put on one zero, their energies agreed within 0.13 meV per atom in nine of ten, but about one magnetic run in fifty ended in another state."}, "notes": ["A learned potential took the relaxation's first steps, and DFT finished it. No distortion of lower symmetry was looked for, except any that an order of spins or orbitals brings, so the crystal may be unstable against one.", "The values with spin–orbit coupling rest on a further run, with no atom moved. All the others leave it out. In our tests on six compounds, our DFT code and VASP differed by 0.01 eV per atom on average in the coupling's effect on the formation energy.", "The hull is built from a list of measured and predicted phases of these elements, in the same method. Most of those were relaxed by a learned potential and then loosely by DFT, which in a few left the potential's cell as it was.", "In our tests the cohesive energies of 22 transition metals missed by 0.4 eV per atom on average, and a compound carries its elements' errors in proportion.", "The states at the Fermi level are averaged over about 0.1 eV.", "The formation energy is relative to hcp Mg, fcc Pt and fcc Ag.", "The relaxed crystal is itself among the listed phases, one from the Materials Project."], "caution": "Some of these results are doubtful; see the notes after them.", "values": {"formation_energy_eV_per_atom": -0.583, "energy_above_hull_meV_per_atom": 0, "cohesive_energy_eV_per_atom": 3.58, "band_gap_eV": 0.0, "states_at_fermi_level_per_eV_per_atom": 0.3, "unenhanced_sommerfeld_coefficient_mJ_per_K2_per_mol_of_atoms": 0.71, "density_g_per_cm3": 8.81, "volume_Å3_per_atom": 16.57, "magnetic_order": "none", "formation_energy_with_spin_orbit_eV_per_atom": -0.56, "band_gap_with_spin_orbit_eV": 0.0, "states_at_fermi_level_with_spin_orbit_per_eV_per_atom": 0.3, "dimensions_of_bonding": 3, "is_polar": false, "nearest_neighbours_Å": {"Mg–Ag": 2.78, "Mg–Pt": 2.78}, "neighbours": {"Mg": "4 Pt at 2.78 Å, 4 Ag at 2.78 Å and 6 Mg at 3.21 Å", "Pt": "8 Mg at 2.78 Å and 6 Ag at 3.21 Å", "Ag": "8 Mg at 2.78 Å and 6 Pt at 3.21 Å"}, "lowest_mixture_of_other_formulas": [{"formula": "Mg3Pt2", "space_group": "C2/c", "share_of_atoms": 0.5, "formation_energy_eV_per_atom": -0.82, "structure_is_from": "our own calculations"}, {"formula": "Mg3PtAg2", "space_group": "P-3m1", "share_of_atoms": 0.3, "formation_energy_eV_per_atom": -0.454, "structure_is_from": "Alexandria"}, {"formula": "MgAg3", "space_group": "Cmcm", "share_of_atoms": 0.2, "formation_energy_eV_per_atom": -0.13, "structure_is_by_analogy": true}], "energy_above_that_mixture_meV_per_atom": -11}, "structure": {"cell": {"a": 6.425}, "sites": [["Mg", "8c", 0.25, 0.25, 0.25], ["Pt", "4a", 0, 0, 0], ["Ag", "4b", 0.5, 0.5, 0.5]], "relaxed_in": "r²SCAN", "before_relaxation": {"source": "a calculated one from the Open Quantum Materials Database", "space_group": "Fm-3m", "cell": {"a": 6.469}, "sites": [["Mg", "8c", 0.25, 0.25, 0.25], ["Pt", "4a", 0, 0, 0], ["Ag", "4b", 0.5, 0.5, 0.5]]}}, "notes_on_the_results": {"notes": ["Learned potentials relaxed some other structures of this formula and put them higher, and DFT didn't calculate them, so one may still be lower. The nearest is in space group P4/mmm, and is estimated to lie about 20 meV per atom higher.", "No lower state came from starting with parallel spins."]}, "run_times": {"relaxation_and_ground_state": ["The learned potential PET-MAD, first guess at the structure, which DFT may not use (4 atoms): 12 s on 4 vCPUs (AMD EPYC).", "Our DFT code, r²SCAN single point, 4 runs (4 atoms): from 5 s (8×8×8 k-mesh, light settings) to 6 s (8×8×8 k-mesh, spin-polarised, light settings) on 4 vCPUs (AMD EPYC), summing to 22 s.", "Our DFT code, r²SCAN relaxation, 2 runs (4 atoms): 5 s (8×8×8 k-mesh, 2 steps) and 14 s (15×15×15 k-mesh, 4 steps) on 4 vCPUs (AMD EPYC).", "Our DFT code, r²SCAN single point with band energies (4 atoms, 9×9×9 k-mesh, bands at 132 k-points): 6 s on 4 vCPUs (AMD EPYC).", "Our DFT code, r²SCAN single point with density of states (4 atoms, 13×13×13 k-mesh): 8 s on 4 vCPUs (AMD EPYC).", "Our DFT code, r²SCAN+SOC single point with density of states (4 atoms, 13×13×13 k-mesh): 8 s on 16 vCPUs (AMD EPYC).", "Together these used 6.6 vCPU-minutes."]}}